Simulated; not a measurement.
{"formula": "Ti2NbV", "space_group": "F-43m", "property": "relaxed structure and formation energy", "method": {"name": "r²SCAN", "program": "dft", "known_error": "On magnetic metals in our tests, it missed measured formation enthalpies by 0.08 eV per atom and volumes by 2% on average. Its competing phases and elements may have used any of our builds. Put on one zero, their energies agreed within 0.13 meV per atom in nine of ten, but about one magnetic run in fifty ended in another state."}, "notes": ["A learned potential took the relaxation's first steps, and DFT finished it. No distortion of lower symmetry was looked for, except any that an order of spins or orbitals brings, so the crystal may be unstable against one.", "The hull is built from a list of measured and predicted phases of these elements, in the same method. Most of those were relaxed by a learned potential and then loosely by DFT, which in a few left the potential's cell as it was.", "In our tests the cohesive energies of 22 transition metals missed by 0.4 eV per atom on average, and a compound carries its elements' errors in proportion.", "The states at the Fermi level are averaged over about 0.1 eV.", "A label such as Ti1 counts that element's sites, in the structure's order.", "The formation energy is relative to ω-Ti (lower in r²SCAN than its usual form), bcc Nb and bcc V.", "Our list of phases has no other structure of this formula, so none was compared.", "r²SCAN can give a metal moments that are too large, or that the real one lacks, and can choose the wrong order."], "structure": {"cell": {"a": 6.488}, "sites": [["Ti", "4a", 0, 0, 0], ["Ti", "4c", 0.25, 0.25, 0.25], ["Nb", "4b", 0.5, 0.5, 0.5], ["V", "4d", 0.75, 0.75, 0.75]], "relaxed_in": "r²SCAN", "before_relaxation": {"source": "a calculated one from the Open Quantum Materials Database", "space_group": "F-43m", "cell": {"a": 6.377}, "sites": [["Ti", "4a", 0, 0, 0], ["Ti", "4c", 0.25, 0.25, 0.25], ["Nb", "4b", 0.5, 0.5, 0.5], ["V", "4d", 0.75, 0.75, 0.75]]}}, "values": {"formation_energy_eV_per_atom": 0.002, "energy_above_hull_meV_per_atom": 26, "cohesive_energy_eV_per_atom": 5.12, "band_gap_eV": 0.0, "states_at_fermi_level_per_eV_per_atom": 0.82, "unenhanced_sommerfeld_coefficient_mJ_per_K2_per_mol_of_atoms": 1.93, "density_g_per_cm3": 5.83, "volume_Å3_per_atom": 17.07, "magnetic_order": "ferrimagnetic", "kind_of_order_is_decided_in_this_method": true, "net_moment_μB_per_formula_unit": 0.25, "dimensions_of_bonding": 3, "is_polar": false, "nearest_neighbours_Å": {"Ti–Nb": 2.81, "Ti–Ti": 2.81, "Ti–V": 2.81}, "neighbours": {"Ti1": "4 Ti at 2.81 Å, 4 V at 2.81 Å and 6 Nb at 3.24 Å", "Ti2": "4 Nb at 2.81 Å, 4 Ti at 2.81 Å and 6 V at 3.24 Å", "Nb": "10 Ti (4 at 2.81 and 6 at 3.24 Å) and 4 V at 2.81 Å", "V": "10 Ti (4 at 2.81 and 6 at 3.24 Å) and 4 Nb at 2.81 Å"}, "lowest_mixture_of_other_formulas": [{"formula": "Ti", "share_of_atoms": 0.5}, {"formula": "NbV2", "space_group": "P6_3/mmc", "share_of_atoms": 0.375, "formation_energy_eV_per_atom": -0.063, "structure_is_by_analogy": true}, {"formula": "Nb", "share_of_atoms": 0.125}], "energy_above_that_mixture_meV_per_atom": 26}, "run_times": {"relaxation_and_ground_state": ["The learned potential PET-OMat, first guess at the structure, which DFT may not use (4 atoms): 9 s on 4 vCPUs (AMD EPYC).", "r²SCAN single point (4 atoms, 5×5×5 k-mesh, spin-polarised): 30 s on 4 vCPUs (AMD EPYC).", "r²SCAN relaxation (4 atoms, 8×8×8 k-mesh, spin-polarised, 5 steps): 13 s on 4 vCPUs (AMD EPYC).", "r²SCAN relaxation, 3 runs (spin-polarised, 5 steps): from 12 s (4 atoms, 15×15×15 k-mesh) to 21 s (8 atoms, 640 k-points) on 16 vCPUs (AMD EPYC), summing to 46 s.", "r²SCAN single point, 12 runs: from 5 s (4 atoms, 9×9×9 k-mesh, light settings) to 44 s (16 atoms, 6×6×6 k-mesh, spin-polarised, light settings) on 4 vCPUs (AMD EPYC), summing to 4.4 min.", "r²SCAN single point with band energies (4 atoms, 15×15×15 k-mesh, bands at 108 k-points, spin-polarised): 34 s on 4 vCPUs (AMD EPYC).", "Together these used 35 vCPU-minutes."]}}